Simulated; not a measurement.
{"formula": "La3Ir2In3", "space_group": "C2/m", "property": "electric field gradients and quadrupole couplings", "method": {"name": "r²SCAN", "program": "dft", "known_error": "These runs use's own PAW data, which differ from the ground state's."}, "notes": ["The gradients are for atoms at rest. Vzz is the tensor's principal value of largest size. A coupling is the size of eQVzz/h, for the isotope's tabulated quadrupole moment Q (Stone, IAEA, INDC(NDS)-0833, 2021). A site's number counts its element's sites in the structure's order.", "Spin–orbit coupling is left out, which can move the gradients at and beside Ir and In. In our tests it moved some heavy elements' by next to nothing, and Bi's in Bi₂Se₃ by over half."], "caution": "Some of these results are doubtful; see the notes after them.", "structure": {"cell": {"a": 16.901, "b": 4.798, "c": 5.298, "beta": 100.69}, "sites": [["La", "2a", 0, 0, 0], ["La", "4i", 0.1682, 0, 0.5813], ["Ir", "4i", 0.2113, 0, 0.1041], ["In", "2d", 0, 0.5, 0.5], ["In", "4i", 0.3637, 0, 0.943]], "relaxed_in": "r²SCAN", "starting_structure": "a calculated one from the Alexandria database"}, "values": {"sites": {"La1": {"Vzz_1e21_V_per_m2": 8.87, "asymmetry": 0.46, "isotope": "139La", "quadrupole_coupling_size_MHz": 44.2, "highest_NQR_line_MHz": 9.27}, "La2": {"Vzz_1e21_V_per_m2": 5.61, "asymmetry": 0.29, "isotope": "139La", "quadrupole_coupling_size_MHz": 28.0, "highest_NQR_line_MHz": 5.94}, "Ir": {"Vzz_1e21_V_per_m2": 48.7, "asymmetry": 0.38, "Vzz_axis": "towards a neighbouring La", "isotope": "191Ir", "quadrupole_coupling_size_MHz": 961, "highest_NQR_line_MHz": 492}, "In1": {"Vzz_1e21_V_per_m2": -11.6, "asymmetry": 0.46, "isotope": "115In", "quadrupole_coupling_size_MHz": 216, "highest_NQR_line_MHz": 35.4}, "In2": {"Vzz_1e21_V_per_m2": 17.4, "asymmetry": 0.95, "isotope": "115In", "quadrupole_coupling_size_MHz": 326, "highest_NQR_line_MHz": 50.1}}}, "ground_state": {"method": "r²SCAN", "program": "dft", "energy_above_hull_meV_per_atom": 24, "magnetic_order": "none"}, "notes_on_the_results": {"notes": ["By Löwdin's projections in the DFT code, Ir's d orbitals hold 8.09 electrons, and dxy + dx²−y² − (dxz + dyz)/2 − dz² is +0.02, with z along the axis of Vzz. These counts move charge from anions to cations, so they compare only between sites with like neighbours, and to about 0.03 electron. A positive imbalance makes Vzz more positive, but uneven p orbitals, which aren't counted, often outweigh it.", "The gradient at Ir is less sure than the known error says.", "At La1, La2, In1 and In2, a coarser mesh of k-points may change the gradient by up to a quarter, or by 0.04 × 10²¹ V/m² where it is small.", "Where the asymmetry is near 1, Vzz's sign and axis say little."]}, "run_times": {"this_property": ["r²SCAN single point with electric field gradients (8 atoms, 2,000 k-points): 38 s on 16 vCPUs (Intel Xeon).", "r²SCAN single point with electric field gradients on a coarser k-mesh as a check (8 atoms, 972 k-points): 2.5 min on 4 vCPUs (Intel Xeon).", "r²SCAN single point (8 atoms, 450 k-points): 16 s on 16 vCPUs (AMD EPYC).", "Together these used 24 vCPU-minutes."]}}